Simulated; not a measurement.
{"formula": "Zn2Cr5(PO4)6", "space_group": "P-1", "property": "refractive index and optical absorption", "method": {"name": "r²SCAN+U by independent particles, moved to HSE06's gap, without excitons, local fields, phonons or spin–orbit coupling", "program": "dft", "known_error": "We have no test on magnets, and in our tests on 54 other crystals with direct gaps over 1.2 eV, it missed the refractive index measured below the gap by 3% on average."}, "notes": ["The onsets share the error of HSE06's gap. In our tests on 44 magnetic insulators of 3d metals, HSE06 missed the measured gap, mostly an edge of absorption, by 0.7 eV on average, and was usually too wide.", "The remaining notes are on the crystal's structure and ground state.", "In our tests on oxides, the gap in r²SCAN with a U missed measured ones by 0.5 eV on average, and was about as often too wide as too narrow.", "r²SCAN+U can choose the wrong magnetic order, or give one to a crystal that really has none."], "caution": "Some of these results are doubtful; see the notes after them.", "structure": {"cell": {"a": 6.3, "b": 7.856, "c": 9.326, "alpha": 105.62, "beta": 107.24, "gamma": 101.9}, "sites": [["Zn", "2i", 0.2944, 0.8082, 0.3012], ["Cr", "1a", 0, 0, 0], ["Cr", "2i", 0.0433, 0.7119, 0.522], ["Cr", "2i", 0.3793, 0.4555, 0.1066], ["P", "2i", 0.0986, 0.5993, 0.8348], ["P", "2i", 0.2216, 0.1486, 0.762], ["P", "2i", 0.4007, 0.2356, 0.3702], ["O", "2i", 0.0157, 0.1926, 0.6552], ["O", "2i", 0.0769, 0.5513, 0.6568], ["O", "2i", 0.1273, 0.7977, 0.9172], ["O", "2i", 0.1184, 0.5294, 0.1579], ["O", "2i", 0.2029, 0.9473, 0.6959], ["O", "2i", 0.2161, 0.1987, 0.9346], ["O", "2i", 0.2542, 0.2946, 0.4655], ["O", "2i", 0.2889, 0.0319, 0.2554], ["O", "2i", 0.316, 0.5453, 0.92], ["O", "2i", 0.3581, 0.7419, 0.502], ["O", "2i", 0.4424, 0.3567, 0.2729], ["O", "2i", 0.4547, 0.2711, 0.7684]], "relaxed_in": "r²SCAN+U (U = 1 eV on Cr)", "starting_structure": "a calculated one from the Materials Project"}, "values": {"refractive_index_at_long_wavelengths": 1.8, "electronic_permittivity": 3.23, "refractive_index_at_589_nm": 1.83, "refractive_index_at_589_nm_by_polarisation": {"at 46° from a": 1.81, "at 32° from c": 1.84, "at 11° from b": 1.85}, "birefringence_at_long_wavelengths": 0.035, "birefringence_at_589_nm": 0.036, "abbe_number": null, "onset_of_direct_absorption_at_1_per_μm_eV": 2.89, "onset_above_band_gap_eV": 0.62, "onset_of_direct_absorption_at_10_per_μm_eV": 5.75, "direct_absorption_at_589_nm_per_μm": 0, "efficiency_of_an_ideal_solar_cell_0.5_μm_thick_by_direct_absorption_percent": 4.7}, "ground_state": {"method": "r²SCAN+U", "program": "dft", "energy_above_hull_meV_per_atom": 0, "magnetic_order": "antiferromagnetic"}, "notes_on_the_results": {"notes": ["Every transition is moved up by 1.48 eV, which makes the least direct gap 2.27 eV, as in HSE06. That is also its band gap, to within 0.02 eV.", "The transition across r²SCAN+U's least direct gap is forbidden or nearly so: its Kane energy 2|p|²/m is under 0.01 eV. No transition at that point up to 3.0 eV higher has a mean Kane energy of 1 eV.", "Direct absorption that is under 1 per μm, but can still matter in a thick piece, begins at the least direct gap of 2.27 eV.", "Some polarisation reaches 1 per μm at 2.78 eV, and each has done so by 3.97 eV. But they don't all reach it at once until 4.69 eV.", "Up to 9 eV, the mean ε₂, smoothed by 0.1 eV, has a peak of 2.1 at 7.5 eV.", "The mean index rises by 0.0292 from 656 to 486 nm, for an Abbe number of 28.5, which doesn't count, since the crystal absorbs at or near those wavelengths.", "Sunlight (AM1.5G) offers 9.5 mA/cm² above the band gap of 2.26 eV, of which a film 500 nm thick on a mirror, with no reflection at its front, absorbs 2.6. With only the radiative loss of a perfect absorber with that gap, a film's efficiency would be 4.7%. That is as uncertain as the absorption near the edge.", "The shift exceeds the gap that it corrects, so the strength of the absorption near the edge is uncertain. Where that absorption is strong, the index is uncertain too, even at long wavelengths. In a magnet one shift for all transitions is crude, and those within an ion's own shell, which colour many such crystals, are missing."]}, "run_times": {"this_property": ["HSE06 single point with band energies (74 atoms, 8 k-points, bands at 4 k-points, spin-polarised): 81 s on 32 vCPUs (AMD EPYC).", "r²SCAN+U single point with independent-particle optics (74 atoms, 48 k-points, 506 bands, k·p interpolation between the k-points, spin-polarised): 6.5 min on 16 vCPUs (AMD EPYC).", "r²SCAN+U single point with independent-particle optics (74 atoms, 48 k-points, 1 k-point for the optics, 140 empty bands, spin-polarised): 4.4 min on 16 vCPUs (AMD EPYC).", "Together these used 3.6 vCPU-hours."]}}